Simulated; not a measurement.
{"formula": "CaCuSb", "space_group": "P6_3/mmc", "property": "point defect", "of": {"defect": "interstitial Sb"}, "method": {"name": "r²SCAN supercell at one k-point, searched from several starting structures in PBEsol, corrected for its size, and set against HSE06's band edges", "program": "VASP 6.6.1, with our DFT code for the band edges and the permittivity, and pydefect 0.10.1 for the correction", "known_error": "This sort of defect wasn't checked systematically, but donors' levels deeper than 0.1 eV were 0.4 eV from measured ones on average, and anion vacancies' 0.6 eV; formation energies were 0.5 eV off for Schottky and Frenkel pairs, nearly all in halides, and a like calculation of neutral oxygen vacancies was 0.8 eV off; those tests had no host whose gap r²SCAN closes."}, "notes": ["Charges from −1 to −3 were calculated, in a supercell of 48 atoms whose images lie 11.3 Å apart. There, at one mean-value k-point, away from Γ, VASP relaxed eight defect structures with PBEsol, and then, with r²SCAN, the best at each charge that the defect held. A relaxation stops, often at its first step in the second functional, once it is predicted to gain under 4 meV more in the first or 8 meV in the second, and that gain is counted. One that runs out of steps may have up to 50 meV left. The size correction (after Kumagai and Oba) uses a static permittivity of 18 to 24 by axis, from our DFT code's perturbation theory with r²SCAN. That functional gives this crystal next to no gap, so the permittivity is a rough one, from a coarse k-mesh that avoids the points of high symmetry, and with the response to a field in HSE06."], "caution": "Some of these results are doubtful; see the notes after them.", "values": {"host_band_gap_eV": 0.29, "stable_charges": [0, -1], "further_charges_may_be_stable": true, "transition_levels": [{"charges": "0/-1", "above_valence_band_eV": 0.01, "below_conduction_band_eV": 0.29, "kind": "shallow acceptor"}], "formation_energy_with_fermi_level_at_valence_band_top_eV": {"0": 2.04, "-1": 2.05, "-2": 2.42, "-3": 2.98}, "formation_energy_with_fermi_level_in_mid_gap_eV": 1.9, "growth_for_these_energies": {"favours_the_defect": "most", "chemical_potentials_from_elements_at_0_K_eV": {"Sb": 0.0}, "in_equilibrium_with": ["elemental Sb"]}, "opposite_growth": {"chemical_potentials_from_elements_at_0_K_eV": {"Sb": -0.98}, "in_equilibrium_with": ["elemental Cu", "solid Ca₁₆Sb₁₁ from Alexandria"], "adds_to_formation_energy_eV": 0.98}}, "structure": {"cell": {"a": 4.432, "c": 8.241}, "sites": [["Ca", "2a", 0, 0, 0], ["Cu", "2c", "1/3", "2/3", 0.25], ["Sb", "2d", "1/3", "2/3", 0.75]], "relaxed_in": "r²SCAN", "starting_structure": "a measured one from the Crystallography Open Database"}, "ground_state": {"method": "r²SCAN", "program": "our DFT code", "energy_above_hull_meV_per_atom": 0, "magnetic_order": "none"}, "notes_on_the_results": {"notes": ["Aligned by the mean electrostatic potential, HSE06's valence-band top lies 0.22 eV below r²SCAN's, and its conduction-band bottom 0.09 eV above r²SCAN's, whose bands overlap by 0.01 eV with the supercell's settings. Since its bands meet or nearly do, r²SCAN's edges needn't be the same states as HSE06's, so whatever rests on them is rough. Spin–orbit coupling is left out, and may narrow that gap by up to a few tenths of an eV. Unless it is said below, a deep level stays put while those edges move, so its depth changes by that edge's shift.", "The level (0/−1) is shallow: no supercell had that charge, and a hydrogen-like model with a calculated band mass of 0.17 free-electron masses binds it by under 0.01 eV.", "At a charge of −1, it has 4 Cu at 2.67 to 2.73 Å, 1 Sb at 2.74 Å and 3 Ca at 2.90 to 2.93 Å, and one Sb atom has moved 1.4 Å away from it.", "No run was made at a charge of 0, so a deeper state there isn't ruled out. No run was made at a positive charge, since the search stops where PBEsol shows no level of the defect's own for more holes, so such a state isn't ruled out.", "At a charge of −2 and −3, where it isn't stable, the last carriers may be the band's own, which only so small a cell holds near the defect. Only its likeliest places were calculated, so a lower one may have been missed. With so narrow a gap in r²SCAN the bands are far from parabolic, so the band mass is rough, and so is a shallow level's depth. Only the nearest neighbours are listed, so longer bonds may be left out.", "The remaining notes are on the crystal's structure and ground state.", "The ground state's bands, in r²SCAN, touch or overlap only slightly, and that functional can close a real gap.", "Spin–orbit coupling takes the ground state's density of states at the Fermi level from 0.02 to 0.06 per eV per atom."]}, "run_times": {"this_property": ["Our DFT code, r²SCAN single point (6 atoms, 75 k-points): 5 s on 4 vCPUs (AMD EPYC).", "Our DFT code, HSE06 single point with band energies (6 atoms, 144 k-points, bands at 1 k-point): 30 s on 16 vCPUs (AMD EPYC).", "Our DFT code, r²SCAN single point with band energies (6 atoms, 196 k-points, bands at 4 k-points): 7 s on 4 vCPUs (AMD EPYC).", "Our DFT code, r²SCAN DFPT permittivity and Born charges with their ground state, stopped by an error (6 atoms, 75 k-points): 73 s on 16 vCPUs (AMD EPYC).", "Our DFT code, HSE06 DFPT permittivity and Born charges with their ground state (6 atoms, 75 k-points): 12 min on 16 vCPUs (AMD EPYC).", "Our DFT code, r²SCAN DFPT Γ-point phonons with their ground state (6 atoms, 75 k-points): 8.6 min on 4 vCPUs (AMD EPYC).", "pydefect, finite-size charge corrections, 11 runs: 2 to 3 s each on 4 vCPUs (AMD EPYC), summing to 24 s.", "Its runs, timed or not, include those on the perfect crystal, and any on an element, but not those behind its hull of competing phases."]}}